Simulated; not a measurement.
{"formula": "MgCo5Al4", "space_group": "P4/mmm", "property": "magnetocrystalline anisotropy and orbital moments", "method": {"name": "r²SCAN with spin–orbit coupling, in the projected form, by second variation, summed by tetrahedra", "program": "dft", "known_error": "On 20 ferromagnetic metals in our tests, given their measured structures and orders, it had the measured easy direction for 16 and the anisotropy constant within a factor of two for 10, but another order can reverse its sign. r²SCAN has no unique form for spins that can tilt. On 60 random magnets with small cells, in the DFT code but with smearing, older PAW data and coarser k-meshes, the spin–orbit part in its multicollinear form, which we trust less, differed from the projected form's by a median of 21%, and had the other sign for 6. In the projected form, second variation came within 10% of self-consistent runs for 56 of the 58 of those that had both."}, "notes": ["The anisotropy is for 0 K, and includes the dipolar energy. We haven't tested the orbital moments against measurements.", "The remaining notes are on the crystal's structure and ground state.", "r²SCAN puts the magnetic metals Cr, Fe and Co too low in energy beside many of their compounds, so one that has been made can seem unstable, most of all where that element is among its competing phases."], "caution": "The crystal's structure or ground state is in some doubt; see the notes after the results.", "structure": {"cell": {"a": 2.857, "c": 14.35}, "sites": [["Mg", "1a", 0, 0, 0], ["Co", "1d", 0.5, 0.5, 0.5], ["Co", "2h", 0.5, 0.5, 0.1132], ["Co", "2h", 0.5, 0.5, 0.3053], ["Al", "2g", 0, 0, 0.2046], ["Al", "2g", 0, 0, 0.4017]], "relaxed_in": "r²SCAN", "starting_structure": "a calculated one from the Alexandria database"}, "values": {"anisotropy_constant_MJ_per_m3": 0.2, "anisotropy_energy_meV_per_magnetic_atom": 0.048, "easy_axis": "a", "hard_axis": "c", "direction_is_clear_of_the_k_point_error": true, "orbital_moments_μB": {"spins along a": {"Co1": 0.022, "Co2": 0.035, "Co3": 0.025}, "spins along b": {"Co1": 0.025, "Co2": 0.03, "Co3": 0.026}}}, "ground_state": {"method": "r²SCAN", "program": "dft", "energy_above_hull_meV_per_atom": 65, "magnetic_order": "antiferromagnetic"}, "notes_on_the_results": {"notes": ["In the calculated order, spins are opposed in all of the Co1–Co3 pairs at 2.79 Å and in half of the Co1–Co1 pairs at 2.86 Å. An element's sites are numbered as they come in the structure. The real crystal's pattern can be another.", "Spin–orbit coupling is added to the collinear state by second variation. In r²SCAN the spin moments within atomic spheres are Co1 ±0.63, Co2 ±0.57, Co3 ±0.63 μB. Some of those are much larger than the ground state's, so what follows is for another magnetic state than the ground state's values are. The magnetic atoms are taken to be those of Co1 and Co3.", "The easiest direction is a. Spins along b cost 0.048 meV per magnetic atom more, and along c, the hardest, 0.065. The barrier between the first two is K = 0.195 MJ/m³, to within about 0.004 from the k-points and how they are summed. The order has less symmetry than the crystal, and this is for the domain whose spins are reversed by the shortest step along b and kept by that along a.", "In meV per magnetic atom, the energy along b less that along a is made of +0.044 from spin–orbit coupling in second variation with smearing, −0.001 from removing the smearing and +0.004 from the dipolar fields between the atoms (without a sample's shape). Half the change in each element's spin–orbit energy is Mg +0.000, Co +0.043, Al +0.000. That splits what two elements cause together equally between them, and would add up to the first part if second order were exact.", "Orbital moments are means over a site's atoms, projected on orthogonalised (Löwdin) atomic orbitals, in second variation, and positive where parallel to the atom's spin.", "The dipolar part is summed over the spin density of the run without spin–orbit coupling. It leaves out each atom's field on itself, taking an atom to be all the points that lie nearest to it. With touching spheres as the atoms, it would be +0.003 meV per magnetic atom, in place of +0.004.", "In its projected form, r²SCAN sees the spin density only along the direction that is being tested, so a tilt of the spins away from that direction has no exchange field.", "The moments in this calculation differ from the ground state's by up to 0.37 μB, so it may be in another electronic state, with another anisotropy.", "The finest k-mesh has 1,440 points. The directions' energies are summed on it by tetrahedra, which have no smearing but converge more slowly with the k-mesh. The density, the spin and orbital moments and the elements' shares have a Gaussian smearing of 0.1 eV. The PAW data and the cutoff, of 561 eV, are the defaults of the DFT code.", "The remaining notes are on the crystal's structure and ground state.", "DFT often gives a metal weak moments that the real one lacks, so this one's may not be real.", "In its magnetic order, a distortion strains the crystal by up to 0.7%, which is averaged out in the structure that is given."]}, "run_times": {"this_property": ["r²SCAN single point (20 atoms, 180 k-points, spin-polarised): 37 s on 8 vCPUs (Intel Xeon).", "NumPy and SciPy, dipolar sum over the spin density: 6 s on 8 vCPUs (Intel Xeon).", "r²SCAN single point with force-theorem magnetic anisotropy, continued from the converged state, 2 runs (20 atoms, 180 k-points, spin-polarised): 76 s and 5.9 min (1,440-point k-mesh for the non-self-consistent bands) on 8 vCPUs (Intel Xeon).", "Together these used 63 vCPU-minutes."]}}